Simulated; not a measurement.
{"formula": "CsAgZnI4", "space_group": "P2_1/m", "property": "Bader charges", "method": {"name": "r²SCAN+rVV10, with Bader's analysis of the density", "program": "our DFT code", "known_error": "In our tests on over 100 crystals, our DFT code's and VASP's mean charges of an element differed by 0.01 e in the median, and by about 0.3 e at most, in perchlorates, where our DFT code's match a calculation with all the electrons."}, "notes": ["Sites are numbered by element in the order of the structure's list, and are given only where an element's atoms differ by 0.05 e or more.", "A Bader charge is not an oxidation state: in a salt it's usually smaller, and in an alloy it also counts how the atoms share the space.", "Our own script averages the atoms' charges, and gives any maximum of the density on a bond between two like atoms of a non-metal or metalloid to those atoms.", "The values leave out spin–orbit coupling.", "The remaining notes are on the crystal's structure and ground state.", "r²SCAN+rVV10 puts Cu's and Ag's filled d levels too high, so such a compound's gap is typically 1 to 2 eV too narrow, and can close.", "With spin–orbit coupling a gap in r²SCAN+rVV10 is usually too narrow, so it needn't be nearer the real one than the gap without."], "caution": "The crystal's structure or ground state is in some doubt; see the notes after the results.", "structure": {"cell": {"a": 6.908, "b": 8.163, "c": 10.147, "beta": 107.32}, "sites": [["Cs", "2e", 0.2523, 0.25, 0.0714], ["Ag", "2e", 0.2884, 0.25, 0.635], ["Zn", "2e", 0.824, 0.25, 0.68], ["I", "2e", 0.522, 0.25, 0.456], ["I", "2e", 0.666, 0.25, 0.8904], ["I", "4f", 0.0617, -0.0059, 0.7152]], "relaxed_in": "r²SCAN+rVV10", "starting_structure": "a calculated one from the Alexandria database"}, "values": {"mean_charges_e": {"Cs": 0.84, "Ag": 0.36, "Zn": 0.82, "I": -0.5}, "charges_of_unlike_sites_e": {"I1": -0.44, "I2": -0.59, "I3": -0.49}, "mean_basin_volumes_Å3": {"Cs": 41.0, "Ag": 24.2, "Zn": 14.9, "I": 48.2}}, "ground_state": {"method": "r²SCAN+rVV10", "program": "our DFT code", "energy_above_hull_meV_per_atom": 27, "magnetic_order": "none"}, "notes_on_the_results": {"notes": ["The remaining notes are on the crystal's structure and ground state.", "The crystal's relaxation moved far from the starting structure."]}, "run_times": {"this_property": ["Our DFT code, r²SCAN+rVV10 single point with Bader charges (14 atoms, 72 k-points): 12 s on 16 vCPUs (AMD EPYC)."]}}